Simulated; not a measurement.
{"material": "amorphous Al₇₆Si₂₄ oxynitride with 37% N", "nominal_atomic_percent": {"Al": 32.11, "N": 21.37, "O": 36.39, "Si": 10.14}, "how_its_cells_were_made": "The learned potential PET-MAD-S 1.6 cooled 6 melts of about 99 atoms (starting temperature 3800 to 4400 K) at 85 to 96 K/ps, with its pressure corrected to DFT's, to 45% of their starting temperature, and then to 300 K in a few ps. VASP, in r²SCAN+rVV10 without spin, then relaxed each glass's atoms and volume at 0 K. Springs kept the hot anions from pairing. So fast a quench leaves more disorder than a real glass has, and the composition may really crystallise or unmix.", "cell": "Number 5 of 6. One cell's values scatter about the glass's.", "atoms_in_the_cell": {"Al": 31, "N": 21, "O": 35, "Si": 10}, "structure": {"method": "A learned potential's quench, last relaxed in r²SCAN+rVV10 by our DFT code.", "cubic_cell_side_angstrom": 10.285, "positions_angstrom": {"Al": [[3.85, 6.36, 2.82], [7.83, 5.49, 2.7], [0.12, 6.24, 4.71], [1.33, 2.73, 8.28], [2.79, 9.63, 8.9], [4.3, 3.52, 8.01], [9.26, 7.55, 1.84], [0.03, 2.38, 5.0], [7.31, 8.33, 4.05], [3.37, 6.42, 8.71], [3.57, 1.95, 0.19], [8.22, 7.18, 9.7], [5.82, 10.09, 2.15], [7.34, 2.78, 4.99], [8.95, 4.58, 6.94], [4.31, 7.77, 6.8], [2.74, 0.84, 6.03], [7.0, 8.39, 7.19], [1.45, 5.46, 0.98], [0.77, 0.4, 0.5], [5.32, 9.1, 9.47], [3.86, 9.34, 3.86], [1.86, 8.12, 6.45], [8.19, 2.43, 1.25], [9.58, 0.1, 2.92], [5.97, 5.9, 5.19], [9.52, 7.85, 6.67], [0.56, 7.45, 9.56], [2.94, 1.48, 2.96], [4.66, 3.61, 4.86], [6.22, 5.85, 8.21]], "N": [[9.68, 1.39, 1.51], [2.07, 1.67, 1.32], [2.88, 6.55, 6.91], [1.16, 1.93, 6.51], [0.72, 3.05, 3.35], [3.64, 3.84, 6.38], [0.82, 1.08, 9.08], [0.47, 3.97, 0.67], [7.75, 6.65, 1.28], [5.93, 6.97, 6.67], [5.91, 8.91, 0.88], [9.27, 0.94, 4.49], [6.38, 7.19, 9.42], [7.42, 3.68, 2.51], [2.03, 9.84, 7.2], [3.08, 8.04, 2.72], [7.99, 8.83, 5.67], [1.58, 5.13, 4.88], [4.27, 5.58, 4.47], [3.93, 8.2, 8.61], [7.17, 1.31, 6.15]], "O": [[3.26, 3.08, 3.75], [5.67, 2.4, 3.93], [5.56, 2.31, 8.21], [7.0, 6.56, 3.95], [2.01, 6.25, 9.8], [4.45, 0.98, 6.32], [1.77, 9.01, 0.09], [0.77, 9.61, 2.2], [9.36, 6.08, 6.13], [0.53, 7.91, 5.29], [9.48, 6.15, 3.2], [8.39, 7.83, 8.04], [4.0, 0.38, 9.7], [5.06, 6.28, 1.59], [9.48, 8.32, 0.13], [6.35, 4.19, 5.44], [6.14, 9.84, 7.93], [4.22, 0.38, 2.54], [0.65, 7.8, 7.85], [5.8, 9.18, 3.71], [7.61, 4.87, 7.95], [0.82, 7.09, 1.52], [4.74, 2.82, 1.29], [8.58, 8.89, 2.87], [2.52, 5.1, 2.32], [8.97, 3.44, 5.56], [4.64, 5.14, 8.69], [3.58, 8.6, 5.46], [6.79, 1.32, 1.79], [2.94, 2.98, 9.08], [9.61, 5.94, 9.64], [10.22, 3.91, 8.21], [8.33, 3.36, 10.08], [2.56, 0.43, 4.33], [9.51, 10.21, 7.04]], "Si": [[8.43, 0.21, 5.78], [3.04, 5.32, 5.78], [1.82, 8.42, 1.75], [0.65, 2.6, 1.71], [5.83, 1.09, 7.17], [9.58, 4.28, 9.73], [5.98, 2.71, 2.34], [6.16, 7.23, 0.85], [1.98, 4.13, 3.6], [0.65, 0.53, 7.5]]}}, "density": {"method": "The volume that VASP's r²SCAN+rVV10 gave after the learned potential's quench.", "known_error": "It was 4% from the measured density (root mean square) in 45 oxide glasses and dense films.", "g_per_cm3": 3.01}, "thermal_conductivity": {"method": "Calculated by the harmonic theory of Allen and Feldman, in r²SCAN+rVV10 without spin, by our plane-wave PAW DFT code. That relaxed the cell's atoms again at its volume, to 0.003 eV/Å, and found its force constants by perturbation theory, at 500 eV and Γ. They were interpolated to 4×4×4 wavevectors, with the long-ranged forces of the Born charges. A mode's diffusivity sums its couplings to the others by the heat flux, and we gave that sum's delta function a Gaussian's standard deviation of 1.7 meV, which is four spacings of the lower half of the modes. The modes have Bose–Einstein statistics, and the structure is frozen at every temperature. Anharmonicity, the long free paths of sound waves, any electrons' heat and a film's interfaces are left out.", "known_error": "It usually reads low, and it failed its check on films. For about 55 bulk oxide glasses at room temperature, it gave a median 0.8 of the measured value, and 0.65 to 1.1 for eight in ten. About a quarter of those were measured as diffusivities, which we multiplied by our own heat capacities. For 19 oxide and nitride films the median was 0.8 too, but that range was 0.5 to 1.6, and it predicted the changes between one laboratory's films no better than assuming none. In–Zn and In–Ga–Zn oxides read 0.45 to 0.75, and no oxide of Hf or Zr could be checked. Other temperatures are nearly unchecked, and the cold values can be much lower still, as Si₃N₄'s was at 100 K.", "cautions": ["Some of these results are doubtful; see the notes after them."], "at_300_k_w_per_m_k": 1.4, "along_x_y_and_z_at_300_k_w_per_m_k": [1.48, 1.35, 1.37], "by_temperature_w_per_m_k": {"100 K": 0.529, "150 K": 0.848, "200 K": 1.09, "250 K": 1.27, "300 K": 1.4, "400 K": 1.57, "500 K": 1.67, "600 K": 1.73}, "notes_on_the_results": {"cautions": ["In this cell, halving or doubling the Gaussian changes the value at 100 K by 11%."]}}, "dielectric_response": {"method": "Perturbation theory in r²SCAN+rVV10 by our DFT code, on a shifted 2×2×2 mesh, with the ions' part from the harmonic modes at Γ. One soft mode can dominate that part in a cell.", "known_error": "These weren't themselves checked against measurements. In 356 oxide cells both constants were a median 2% above those of a method in VASP, whose static constant erred by about 25% against measured oxides. That one was 1.6 to 1.8 times too high for five of nine films with much La or Zr, and only 0.4 to 0.6 of the four highest measured constants, those of Nb₂O₅, SrTa₂O₆, LaLuO₃ and a bismuth borate.", "electronic_dielectric_constant": 3.2, "static_dielectric_constant": 8.41, "mean_born_charges_e": {"Al": 2.75, "N": -2.25, "O": -1.95, "Si": 3.02}}, "run_times": ["r²SCAN+rVV10 relaxation, perturbation theory with a field and Allen–Feldman sums in our DFT code (97 atoms): 542 s on 16 vCPUs (AMD EPYC)."]}